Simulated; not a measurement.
{"formula": "MnAuSe2", "space_group": "R-3m", "property": "Bader charges", "method": {"name": "r²SCAN, with Bader's analysis of the density", "program": "our DFT code", "known_error": "In our tests on over 100 crystals, our DFT code's and VASP's mean charges of an element differed by 0.01 e in the median, and by about 0.3 e at most, in perchlorates, where our DFT code's match a calculation with all the electrons."}, "notes": ["A Bader charge is not an oxidation state: in a salt it's usually smaller, and in an alloy it also counts how the atoms share the space.", "Our own script averages the atoms' charges, and gives any maximum of the density on a bond between two like atoms of a non-metal or metalloid to those atoms.", "Electrons between the atoms, as in an electride, count as an atom's unless the density has a maximum there.", "The values leave out spin–orbit coupling.", "The remaining notes are on the crystal's structure and ground state.", "Without a U, r²SCAN can turn an insulating sulfide or selenide with moments into a metal, as r²SCAN did GaV₄S₈ in our tests, though most such metals had no gap in HSE06 either.", "r²SCAN can give a metal moments that are too large, or that the real one lacks, and can choose the wrong order."], "caution": "The crystal's structure or ground state is in some doubt; see the notes after the results.", "values": {"mean_charges_e": {"Mn": 1.19, "Au": 0.05, "Se": -0.62}, "mean_basin_volumes_Å3": {"Mn": 11.2, "Au": 29.7, "Se": 26.1}}, "structure": {"cell": {"a": 3.77, "c": 22.693}, "sites": [["Mn", "3a", 0, 0, 0], ["Au", "3b", 0, 0, 0.5], ["Se", "6c", 0, 0, 0.3939]], "relaxed_in": "r²SCAN", "starting_structure": "a calculated one from the Open Quantum Materials Database"}, "ground_state": {"method": "r²SCAN", "program": "our DFT code", "energy_above_hull_meV_per_atom": 54, "magnetic_order": "antiferromagnetic"}, "notes_on_the_results": {"notes": ["The remaining notes are on the crystal's structure and ground state.", "The Mn ions lie on a symmetry axis and, by a rough count from the net moment, may have their d level partly filled, and no run started from a Jahn–Teller distortion that alternates from ion to ion. So r²SCAN could have missed a gap that needs such a distortion, or an order of the orbitals or charges."]}, "run_times": {"this_property": ["Our DFT code, r²SCAN single point with Bader charges (8 atoms, 1,568 k-points, spin-polarised): 28 s on 16 vCPUs (AMD EPYC)."]}}